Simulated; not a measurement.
{"formula": "GaAs", "space_group": "F-43m", "property": "sound speeds, the Debye temperature, and rough estimates of the thermal conductivity", "method": {"name": "Christoffel's equation for sound, starting from the crystal as relaxed in optB88-vdW", "program": "VASP 6.6.1", "run_in": "optB88-vdW", "by_quantity": ["Debye temperature, longitudinal speed of sound, transverse speed of sound: optB88-vdW, from the elastic constants"], "in_general": "The elastic constants, from strained cells in the ground state's own method, give the speeds and the Debye temperature. Cahill's model gives the conductivity of a glass, and Slack's formula a rough one for the crystal, with no scattering calculated and the anharmonicity guessed from Poisson's ratio. In our test on 51 measured crystals, with r²SCAN's elastic constants, Slack's was typically off by a factor of 2.6, either way. The ground state's own program gives the stresses. Our own scripts fit the elastic constants to them, and apply the published formulas."}, "values": {"longitudinal_sound_speed_of_a_polycrystal_in_km/s": 4.75, "shear_sound_speed_of_a_polycrystal_in_km/s": 2.81, "Debye_mean_of_the_sound_speeds_in_km/s": 3.09, "highest_sound_speed_in_any_direction_in_km/s": 5.04, "lowest_sound_speed_in_any_direction_in_km/s": 2.34, "acoustic_impedance_of_a_polycrystal_in_MRayl": 24.2, "Debye_temperature_from_the_elastic_constants_in_K": 321, "least_lattice_thermal_conductivity_at_300_K_by_Cahill's_model_in_W/(m_K)": 0.65, "lattice_thermal_conductivity_at_300_K_by_Slack's_formula_in_W/(m_K)": null}, "structure": {"cell": {"a": 5.735}, "sites": [["Ga", "4a", 0, 0, 0], ["As", "4c", 0.25, 0.25, 0.25]], "relaxed_in": "optB88-vdW", "starting_structure": "a measured one from the Crystallography Open Database"}, "notes_on_the_results": {"notes": ["Sound, from the elastic constants by VASP's optB88-vdW: in a polycrystal 4.75 km/s lengthwise and 2.81 in shear, from a bulk modulus of 61.2 GPa, a shear modulus of 40.2 GPa and a density of 5.09 g/cm³. Its acoustic impedance is 24.2 MRayl.", "The three waves' speeds in km/s are 4.40, 3.17 and 3.17 along a. Over all directions they range from 2.34 to 5.04.", "Debye temperature: 321 K, from a mean speed of 3.09 km/s, which is over the single crystal's directions and weights the slowest waves most.", "Cahill's model gives 0.65 W/(m K) at 300 K for the conductivity that its lattice would have as a glass, which is roughly the least that it could have.", "In optB88-vdW it is a metal, whose electrons carry and scatter heat, so Slack's estimate is left out."]}, "run_times": {"this_calculation": ["The learned potential PET-OMat, finite-difference Hessian to precondition DFT's relaxation, 2 runs (2 atoms): 10 s each on 4 vCPUs (AMD EPYC).", "VASP, optB88-vdW relaxation in a fixed cell for the elastic constants, 2 runs (2 atoms, 20×20×20 k-mesh, 3 steps): 2.8 to 2.9 min each on 16 vCPUs (AMD EPYC).", "Together these used 92 vCPU-minutes."]}}